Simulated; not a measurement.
{"formula": "Ca2Pd7ZnP3", "space_group": "I-4m2", "property": "electric field gradients and quadrupole couplings", "method": {"name": "r²SCAN", "program": "dft", "known_error": "In our tests on 74 crystals, 83 quadrupole couplings of various elements lay typically 10% from the measured ones, and within 25% four times in five, though small ones can be far off."}, "notes": ["The gradients are for atoms at rest. Vzz is the tensor's principal value of largest size. A coupling is the size of eQVzz/h, for the isotope's tabulated quadrupole moment Q (Stone, IAEA, INDC(NDS)-0833, 2021). A site's number counts its element's sites in the structure's order."], "caution": "Some of these results are doubtful; see the notes after them.", "values": {"sites": {"Ca": {"Vzz_1e21_V_per_m2": 0.83, "asymmetry": 0.74, "isotope": "43Ca", "quadrupole_coupling_size_MHz": 0.819, "highest_NQR_line_MHz": 0.165}, "Pd1": {"Vzz_1e21_V_per_m2": null}, "Pd2": {"Vzz_1e21_V_per_m2": null}, "Pd3": {"Vzz_1e21_V_per_m2": null}, "Pd4": {"Vzz_1e21_V_per_m2": null}, "Zn": {"Vzz_1e21_V_per_m2": 0.26, "asymmetry": 0.0, "Vzz_axis": "along c", "isotope": "67Zn", "quadrupole_coupling_size_MHz": 0.76, "highest_NQR_line_MHz": 0.228}, "P1": {"Vzz_1e21_V_per_m2": 3.5, "asymmetry": 0.0}, "P2": {"Vzz_1e21_V_per_m2": 0.92, "asymmetry": 0.99}}}, "structure": {"cell": {"a": 4.089, "c": 25.966}, "sites": [["Ca", "4e", 0, 0, 0.337], ["Pd", "2a", 0, 0, 0], ["Pd", "4e", 0, 0, 0.2092], ["Pd", "4f", 0, 0.5, 0.0704], ["Pd", "4f", 0, 0.5, 0.5714], ["Zn", "2b", 0, 0, 0.5], ["P", "2c", 0, 0.5, 0.25], ["P", "4e", 0, 0, 0.1198]], "relaxed_in": "r²SCAN", "starting_structure": "a calculated one, made by putting other elements into a structure from the Materials Project or the Crystallography Open Database and relaxing it with the learned potential PET-OMat"}, "ground_state": {"method": "r²SCAN", "program": "dft", "energy_above_hull_meV_per_atom": 0, "magnetic_order": "none"}, "notes_on_the_results": {"notes": ["In 10²¹ V/m², Vzz comes out as +0.51 (asymmetry 0.00) at Pd1, +11.8 (asymmetry 0.66) at Pd2, −2.47 (asymmetry 0.31) at Pd3 and +2.88 (asymmetry 0.67) at Pd4. That isn't given as a value, since it's what is left of large parts that cancel, on which our codes have disagreed.", "At Ca, P1 and P2, a coarser mesh of k-points may change the gradient by up to a quarter, or by 0.04 × 10²¹ V/m² where it is small.", "Where the asymmetry is near 1, Vzz's sign and axis say little."]}, "run_times": {"this_property": ["r²SCAN single point with electric field gradients (13 atoms, 1,024 k-points): 26 s on 16 vCPUs (AMD EPYC).", "r²SCAN single point with electric field gradients (13 atoms, 400 k-points): 33 s on 4 vCPUs (AMD EPYC).", "Together these used 9.1 vCPU-minutes."]}}